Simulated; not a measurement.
{"formula": "Y2ScSbO7", "space_group": "Imma", "property": "band gap under pressure", "method": {"name": "r²SCAN, from cells of slightly less and more volume with the shape and atoms relaxed, at 0 K", "program": "dft", "known_error": "In our tests of r²SCAN on nine mostly stiff crystals without moments, the gap's dE/d ln V was on average 1.0 eV from the measured one and its dE/dP 7 meV per GPa, though a soft crystal's error per GPa can be many times that."}, "notes": ["The slopes leave out spin–orbit coupling, which can change them.", "The remaining notes are on the crystal's structure and ground state.", "The gap in r²SCAN is typically 20 to 30% too narrow, by our tests."], "values": {"gap_slope_with_pressure_meV_per_GPa": 31.4, "gap_slope_with_log_volume_eV": -5.64, "least_direct_gap_slope_with_log_volume_eV": -5.51, "hydrostatic_bulk_modulus_GPa": 179}, "structure": {"cell": {"a": 7.274, "b": 7.374, "c": 10.327}, "sites": [["Y", "4a", 0, 0, 0], ["Y", "4c", 0.25, 0.25, 0.25], ["Sc", "4d", 0.25, 0.25, 0.75], ["Sb", "4b", 0, 0, 0.5], ["O", "4e", 0, 0.25, 0.1293], ["O", "4e", 0, 0.25, 0.4281], ["O", "4e", 0, 0.25, 0.8495], ["O", "16j", 0.2006, 0.0291, 0.6255]], "relaxed_in": "r²SCAN", "starting_structure": "a guess, made by putting other elements into another crystal's structure, and relaxing or resizing it with learned potentials"}, "ground_state": {"method": "r²SCAN", "program": "dft", "energy_above_hull_meV_per_atom": 0, "band_gap_eV": 3.68, "band_gap_with_spin_orbit_eV": 3.68, "magnetic_order": "none"}, "notes_on_the_results": {"notes": ["With 2% less and more volume (steps of 0.02 in ln V), and the shape and atoms relaxed, the pressure changes by +3.74 and −3.44 GPa, which is a bulk modulus of 179 GPa. Each 1% of volume changes a by 0.38%, b by 0.29% and c by 0.33%.", "The r²SCAN gap changes by +113 meV when squeezed and by −113 meV when stretched, so dE/d ln V is −5.64 eV and dE/dP is 31.4 meV per GPa.", "The least direct gap changes by +110 meV when squeezed and by −110 meV when stretched, so its dE/d ln V is −5.51 eV and its dE/dP is 30.7 meV per GPa."]}, "run_times": {"this_property": ["r²SCAN relaxation in a fixed cell, 6 runs (22 atoms, 5×5×5 k-mesh): from 9 s (1 step) to 18 s (3 steps) on 16 vCPUs (AMD EPYC), summing to 83 s.", "r²SCAN single point with band energies, 3 runs (22 atoms, bands at 19 k-points): from 16 s (48 k-points) to 17 s (45 k-points) on 4 vCPUs (AMD EPYC), summing to 49 s.", "Together these used 25 vCPU-minutes."]}}